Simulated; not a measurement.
{"material": "HfO2 with Sc on 3.12% of the cation sites and F on 1.56% of the anion sites, stress-free", "wanted": "its permittivity, stiffness and piezoelectric constants", "series": ["Fluorite oxides with 1 Sc on cation sites and 1 F on anion sites, in a cell of 32 formula units, stress-free: the host changes", "HfO2 with 1 X on cation sites and 1 F on anion sites, in a cell of 32 formula units, stress-free: the element X changes", "HfO2 with 1 Sc on cation sites and 1 X on anion sites, in a cell of 32 formula units, stress-free: the element X changes", "HfO2 with n Sc on cation sites and n F on anion sites, in a cell of 32 formula units, stress-free: the number n changes"], "method": "Plane-wave PAW DFT in our DFT code, at 0 K, in a neutral periodic cell of 32 formula units, Hf31ScO63F, with a smooth cutoff centred at 570 eV (510 in HSE06). Structures were searched with the learned potential PET-MAD, and relaxed on the forces of r²SCAN+rVV10. The cations are in one fixed quasi-random arrangement. Vacancies and guest anions are on the lowest sites that a search of each stress-free phase found. The search for the tetragonal phase leans against forms in which Hf and Zr lose their eighth bond, so such a form can lie lower. The cell's edges are relaxed and its angles held, but for the monoclinic one. Values in r²SCAN, PBEsol, LDA and HSE06 are each relaxed again in that functional, on its own lattice. Gaps are between the last filled and the first empty level on four k-points that include Γ, after a search for lower electronic states. Optical permittivities and Born charges are by perturbation theory, on k-points that our DFT code refines. The ions' harmonic response, the stiffness and the Berry phases are by finite differences on the k-point (¼, ¼, ¼), and in HSE06 on those four points.", "definitions": "Permittivities are relative and at fixed strain, stiffnesses are at fixed field, and piezoelectric constants are the proper ones. All are those of one domain, with no part from moving walls, hopping defects or a change of phase. Axes 1, 2 and 3 are x, y and z, which lie along or near each cell's a, b and c. In the polar phase a is the long axis, and c points along the polarisation as counted from the fluorite structure. The tetragonal phase has a cell like the fluorite's, and its fourfold axis is that of its largest shift, which is usually a. d33f is along c, with the plane across it clamped. A mean is a third of the trace. The effective polar frequency is that at which one vibration with all the Born charges' strength would give the ions' part of the permittivity. The shifts are means along axis 3, for a field or a strain along it, and linearity is tested only there. Coordinations are Hoppe's effective ones.", "known_errors": ["Mean errors of r²SCAN+rVV10 against measurements at room temperature, with marks that were set beforehand: monoclinic and polar fluorites' static permittivity, 17% on 4 values (mark 25%); bulk yttria-stabilised zirconia's static permittivity, 21% on 4 values (mark 20%) and 44% on 1 change with doping, which misses; doped tetragonal and cubic films' static permittivity, 41% on 6 values (mark 25%), which misses; yttria-stabilised zirconia's optical permittivity, 9% on 1 value (mark 10%).", "For HfO2 and its alloys alone, the sizes were off by these amounts: static permittivity −31 to +145% (8 values).", "For ZrO2 and its alloys alone, the sizes were off by these amounts: static permittivity −11 to +27% (6 values); optical permittivity +9% (1 value).", "Laboratories differ by up to about half on these permittivities. Stiffnesses, piezoelectric constants, strained films and uncompensated vacancies weren't checked against measurements.", "Against denser k-meshes, in one or two doped cells, the semilocal permittivities, stiffnesses and e33 moved by 0.2% at most, and the shears' e by under 2%, but the one k-point splits tetragonal HfO2's two equal principal values by up to 6%.", "In 16 polar cells VASP, along our DFT code's patterns of shifts, differed on average by 2.9% in the ions' part of ε33, 3.7% in e33 and 0.6% in C33.", "In 3 doped hafnias, the standard deviation between two or three quasi-random arrangements was 0 to 2% in the monoclinic phase's mean static permittivity, 1 to 5% in the polar one's, 18 to 39% in the tetragonal one's and 7 to 43% in e33.", "In 5 doped zirconias, the standard deviation between two or three quasi-random arrangements was 0 to 1% in the monoclinic phase's mean static permittivity, 1 to 10% in the polar one's, 2 to 7% in the tetragonal one's and 3 to 32% in e33."], "doubts": ["Some of these results are doubtful; see the notes after them."], "phases": {"polar orthorhombic (Pca2₁)": {"mean_static_permittivity": {"r²SCAN+rVV10": 20.7, "r²SCAN": 21.4, "PBEsol": 22.0, "LDA": 20.8, "HSE06": 20.5}, "static_permittivity_11_22_33": {"r²SCAN+rVV10": [18.5, 22.3, 21.3], "r²SCAN": [19.0, 23.1, 21.9], "PBEsol": [19.7, 24.1, 22.2], "LDA": [18.8, 22.9, 20.9], "HSE06": [18.2, 22.1, 21.3]}, "mean_optical_permittivity": {"r²SCAN+rVV10": 4.7, "r²SCAN": 4.67, "PBEsol": 5.1, "LDA": 5.12, "HSE06": 4.39}, "e33_C_per_m2": {"r²SCAN+rVV10": -1.34, "r²SCAN": -1.22, "PBEsol": -1.28, "LDA": -1.41, "HSE06": -1.25}, "e31_C_per_m2": {"r²SCAN+rVV10": -1.53, "r²SCAN": -1.79, "PBEsol": -1.52, "LDA": -1.25, "HSE06": -1.83}, "e32_C_per_m2": {"r²SCAN+rVV10": -1.42, "r²SCAN": -1.43, "PBEsol": -1.39, "LDA": -1.34, "HSE06": -1.39}, "e15_C_per_m2": {"r²SCAN+rVV10": -0.24, "r²SCAN": -0.3, "PBEsol": -0.24, "LDA": -0.17, "HSE06": -0.31}, "e24_C_per_m2": {"r²SCAN+rVV10": 0.61, "r²SCAN": 0.6, "PBEsol": 0.65, "LDA": 0.68, "HSE06": 0.51}, "d33_pm_per_V": {"r²SCAN+rVV10": -2.0, "r²SCAN": -1.5, "PBEsol": -1.9, "LDA": -2.4, "HSE06": -1.6}, "d31_pm_per_V": {"r²SCAN+rVV10": -2.5, "r²SCAN": -3.6, "PBEsol": -2.6, "LDA": -1.4, "HSE06": -3.8}, "d32_pm_per_V": {"r²SCAN+rVV10": -1.9, "r²SCAN": -1.7, "PBEsol": -1.9, "LDA": -1.8, "HSE06": -1.5}, "d15_pm_per_V": {"r²SCAN+rVV10": -2.4, "r²SCAN": -3.2, "PBEsol": -2.6, "LDA": -1.7, "HSE06": -3.5}, "d24_pm_per_V": {"r²SCAN+rVV10": 6.3, "r²SCAN": 6.3, "PBEsol": 7.2, "LDA": 7.1, "HSE06": 5.2}, "d33f_pm_per_V": {"r²SCAN+rVV10": -3.31, "r²SCAN": -3.0, "PBEsol": -3.31, "LDA": -3.51, "HSE06": -3.02}, "C11_C22_C33_GPa": {"r²SCAN+rVV10": [409, 414, 406], "r²SCAN": [386, 413, 408], "PBEsol": [390, 395, 388], "LDA": [428, 415, 402], "HSE06": [379, 419, 413]}, "C23_C13_C12_GPa": {"r²SCAN+rVV10": [134, 119, 157], "r²SCAN": [132, 110, 146], "PBEsol": [130, 117, 152], "LDA": [140, 134, 171], "HSE06": [133, 106, 143]}, "C44_C55_C66_GPa": {"r²SCAN+rVV10": [97, 98, 139], "r²SCAN": [96, 92, 134], "PBEsol": [90, 91, 131], "LDA": [95, 101, 142], "HSE06": [98, 91, 133]}, "Hill_bulk_and_shear_moduli_GPa": {"r²SCAN+rVV10": [227, 120], "r²SCAN": [220, 117], "PBEsol": [219, 112], "LDA": [237, 119], "HSE06": [219, 118]}, "gap_eV": {"r²SCAN+rVV10": 4.92, "r²SCAN": 4.92, "PBEsol": 4.33, "LDA": 4.32, "HSE06": 6.1}, "lattice_constants_A": {"r²SCAN+rVV10": [5.23, 5.018, 5.046], "r²SCAN": [5.246, 5.03, 5.062], "PBEsol": [5.227, 5.017, 5.045], "LDA": [5.181, 4.977, 5.0], "HSE06": [5.244, 5.034, 5.064]}, "what_explains_them_in_r²SCAN+rVV10": {"volume_per_cation_site_A3": 33.11, "density_g_per_cm3": 10.352, "by_element": {"Sc": {"coordination": 6.9, "bond_A": 2.145, "bader_charge_e": 2.14, "mean_born_charge_e": 3.95, "shift_against_O_pm_per_MV_per_cm": 0.79, "shift_against_O_pm_per_percent_of_strain": -1.31}, "Hf": {"coordination": 6.8, "bond_A": 2.131, "bader_charge_e": 2.73, "mean_born_charge_e": 5.19, "shift_against_O_pm_per_MV_per_cm": 0.66, "shift_against_O_pm_per_percent_of_strain": -0.98}, "O": {"coordination": 3.4, "bond_A": 2.129, "bader_charge_e": -1.37, "mean_born_charge_e": -2.59}, "F": {"coordination": 2.9, "bond_A": 2.204, "bader_charge_e": -0.82, "mean_born_charge_e": -1.54, "shift_against_O_pm_per_MV_per_cm": -0.41, "shift_against_O_pm_per_percent_of_strain": 0.73}}, "largest_shear_stress_that_the_held_shape_leaves_GPa": 0.3, "anions'_mean_polar_shift_A": 0.286, "vacancies'_and_guest_anions'_sites": [{"what": "F", "bonded_sites": ["Hf", "Hf", "Sc"], "nearest_dopant_A": 2.0}], "effective_polar_frequency_per_cm": 312, "ions'_part_of_the_permittivity_33": {"linear": 16.6, "between fields of ±1 MV/cm": 16.6}, "with_the_ions_clamped": {"e33_C_per_m2": 0.61, "C33_GPa": 451}, "ions'_part_of_e33_C_per_m2": {"linear": -1.95, "between strains of ±0.5%": -1.95}}}, "tetragonal (P4₂/nmc)": {"mean_static_permittivity": {"r²SCAN+rVV10": 99.8, "r²SCAN": 29.2, "PBEsol": 108.1, "LDA": 60.2, "HSE06": 27.2}, "static_permittivity's_principal_values": {"r²SCAN+rVV10": [17.0, 108.1, 174.4], "r²SCAN": [18.6, 33.1, 35.8], "PBEsol": [18.2, 112.2, 193.8], "LDA": [18.3, 74.8, 87.6], "HSE06": [18.6, 30.4, 32.7]}, "mean_optical_permittivity": {"r²SCAN+rVV10": 4.73, "r²SCAN": 4.65, "PBEsol": 5.14, "LDA": 5.18, "HSE06": 4.37}, "Hill_bulk_and_shear_moduli_GPa": {"r²SCAN+rVV10": [191, 54]}, "gap_eV": {"r²SCAN+rVV10": 5.15, "r²SCAN": 5.05, "PBEsol": 4.54, "LDA": 4.44, "HSE06": 6.25}, "lattice_constants_A": {"r²SCAN+rVV10": [5.177, 5.049, 5.049], "r²SCAN": [5.209, 5.067, 5.09], "PBEsol": [5.169, 5.047, 5.047], "LDA": [5.102, 5.005, 5.005], "HSE06": [5.203, 5.093, 5.069]}, "share_of_Hf_and_Zr_with_eight_bonds_of_those_that_vacancies_allow": {"r²SCAN+rVV10": 1.0, "r²SCAN": 0.52, "PBEsol": 1.0, "LDA": 1.0, "HSE06": 0.52}, "what_explains_them_in_r²SCAN+rVV10": {"volume_per_cation_site_A3": 32.99, "density_g_per_cm3": 10.39, "by_element": {"Sc": {"coordination": 6.1, "bond_A": 2.119, "bader_charge_e": 2.14, "mean_born_charge_e": 3.95, "shift_against_O_pm_per_MV_per_cm": 20.55}, "Hf": {"coordination": 6.6, "bond_A": 2.138, "bader_charge_e": 2.74, "mean_born_charge_e": 5.26, "shift_against_O_pm_per_MV_per_cm": 16.5}, "O": {"coordination": 3.3, "bond_A": 2.137, "bader_charge_e": -1.37, "mean_born_charge_e": -2.63}, "F": {"coordination": 2.7, "bond_A": 2.191, "bader_charge_e": -0.82, "mean_born_charge_e": -1.6, "shift_against_O_pm_per_MV_per_cm": -17.7}}, "anions'_mean_tetragonal_shift_along_a_b_c_A": [0.27, 0.0, 0.0], "vacancies'_and_guest_anions'_sites": [{"what": "F", "bonded_sites": ["Hf", "Hf", "Hf", "Sc"], "nearest_dopant_A": 2.1}], "effective_polar_frequency_per_cm": 129, "ions'_part_of_the_permittivity_33": {"linear": 136.5, "between fields of ±1 MV/cm": 386.2}}}, "monoclinic (P2₁/c)": {"mean_static_permittivity": {"r²SCAN+rVV10": 17.1, "r²SCAN": 17.5, "PBEsol": 18.0, "LDA": 17.3, "HSE06": 16.8}, "static_permittivity's_principal_values": {"r²SCAN+rVV10": [14.1, 17.8, 19.4], "r²SCAN": [14.5, 18.1, 19.7], "PBEsol": [14.9, 18.7, 20.5], "LDA": [14.2, 17.9, 19.7], "HSE06": [14.2, 17.3, 18.9]}, "mean_optical_permittivity": {"r²SCAN+rVV10": 4.55, "r²SCAN": 4.52, "PBEsol": 4.91, "LDA": 4.94, "HSE06": 4.23}, "Hill_bulk_and_shear_moduli_GPa": {"r²SCAN+rVV10": [194, 103]}, "gap_eV": {"r²SCAN+rVV10": 4.59, "r²SCAN": 4.6, "PBEsol": 3.98, "LDA": 3.95, "HSE06": 5.74}, "lattice_constants_A": {"r²SCAN+rVV10": [5.264, 5.093, 5.18], "r²SCAN": [5.296, 5.116, 5.179], "PBEsol": [5.273, 5.1, 5.172], "LDA": [5.217, 5.051, 5.138], "HSE06": [5.303, 5.129, 5.171]}, "what_explains_them_in_r²SCAN+rVV10": {"angles_deg": [90.0, 90.0, 99.3], "volume_per_cation_site_A3": 34.26, "density_g_per_cm3": 10.003, "by_element": {"Sc": {"coordination": 6.8, "bond_A": 2.142, "bader_charge_e": 2.14, "mean_born_charge_e": 3.94, "shift_against_O_pm_per_MV_per_cm": 0.51}, "Hf": {"coordination": 6.7, "bond_A": 2.125, "bader_charge_e": 2.72, "mean_born_charge_e": 5.12, "shift_against_O_pm_per_MV_per_cm": 0.49}, "O": {"coordination": 3.5, "bond_A": 2.126, "bader_charge_e": -1.36, "mean_born_charge_e": -2.56}, "F": {"coordination": 2.9, "bond_A": 2.178, "bader_charge_e": -0.8, "mean_born_charge_e": -1.51, "shift_against_O_pm_per_MV_per_cm": -0.04}}, "largest_shear_stress_that_the_held_shape_leaves_GPa": 0.3, "vacancies'_and_guest_anions'_sites": [{"what": "F", "bonded_sites": ["Hf", "Hf", "Sc"], "nearest_dopant_A": 2.0}], "effective_polar_frequency_per_cm": 347, "ions'_part_of_the_permittivity_33": {"linear": 13.2, "between fields of ±1 MV/cm": 13.2}}}}, "changes": {"from": "HfO2, stress-free", "the polar phase's mean static permittivity": {"r²SCAN+rVV10": -0.2, "r²SCAN": -0.2, "PBEsol": -0.3, "LDA": -0.3, "HSE06": -0.3, "methods_agree_on_the_sign": "too close to tell"}, "the polar phase's e33, in C/m²": {"r²SCAN+rVV10": 0.06, "r²SCAN": 0.05, "PBEsol": 0.06, "LDA": 0.06, "HSE06": 0.05, "methods_agree_on_the_sign": "yes"}, "the polar phase's d33 with its plane clamped, in pm/V": {"r²SCAN+rVV10": 0.11, "r²SCAN": 0.1, "PBEsol": 0.11, "LDA": 0.13, "HSE06": 0.09, "methods_agree_on_the_sign": "yes"}, "the tetragonal phase's mean static permittivity": {"r²SCAN+rVV10": 20.2, "r²SCAN": -92.9, "PBEsol": 22.7, "LDA": 4.0, "HSE06": -54.1, "methods_agree_on_the_sign": "no"}, "the monoclinic phase's mean static permittivity": {"r²SCAN+rVV10": -0.2, "r²SCAN": -0.1, "PBEsol": -0.2, "LDA": -0.2, "HSE06": -0.2, "methods_agree_on_the_sign": "too close to tell"}}, "r²SCAN+rVV10_structure_of_the_polar_phase": {"cell_A": [[10.46, 0.0, 0.0], [0.0, 10.036, 0.0], [0.0, 0.0, 10.093]], "fractional_positions": {"Sc": "0.9775 0.9801 0.9946", "Hf": "0.9833 0.9911 0.5006; 0.0163 0.7592 0.7510; 0.0159 0.7602 0.2495; 0.9840 0.4903 0.9993; 0.9831 0.4932 0.5021; 0.0156 0.2569 0.7494; 0.0139 0.2637 0.2581; 0.7676 0.9910 0.7506; 0.7682 0.9915 0.2479; 0.7337 0.7588 0.0012; 0.7336 0.7598 0.5000; 0.7662 0.4907 0.7509; 0.7663 0.4923 0.2493; 0.7348 0.2559 0.0003; 0.7330 0.2582 0.5002; 0.4832 0.9906 0.0003; 0.4832 0.9909 0.5002; 0.5167 0.7590 0.7501; 0.5162 0.7600 0.2509; 0.4861 0.4928 0.9995; 0.4838 0.4915 0.4995; 0.5171 0.2582 0.7493; 0.5170 0.2583 0.2500; 0.2649 0.9900 0.7518; 0.2647 0.9905 0.2505; 0.2322 0.7601 0.0008; 0.2334 0.7592 0.5002; 0.2660 0.4925 0.7488; 0.2665 0.4923 0.2486; 0.2414 0.2622 0.9962; 0.2346 0.2587 0.4998", "O": "0.8664 0.8515 0.8738; 0.8826 0.8544 0.6248; 0.8677 0.8560 0.3754; 0.8785 0.8486 0.1259; 0.9349 0.5873 0.8182; 0.8153 0.5895 0.5690; 0.9342 0.5890 0.3188; 0.8149 0.5859 0.0665; 0.8673 0.3533 0.8754; 0.8825 0.3548 0.6251; 0.8675 0.3551 0.3759; 0.8862 0.3529 0.1256; 0.9333 0.0885 0.8149; 0.8151 0.0886 0.5675; 0.9352 0.0902 0.3184; 0.8180 0.0893 0.0698; 0.6171 0.8951 0.8758; 0.6325 0.8954 0.6253; 0.6171 0.8954 0.3753; 0.6313 0.8962 0.1253; 0.6835 0.6601 0.8187; 0.5655 0.6614 0.5678; 0.6843 0.6613 0.3180; 0.5658 0.6613 0.0698; 0.6171 0.3945 0.8746; 0.6329 0.3952 0.6247; 0.6174 0.3955 0.3747; 0.6349 0.3939 0.1247; 0.6834 0.1602 0.8185; 0.5654 0.1610 0.5683; 0.6844 0.1611 0.3182; 0.5648 0.1605 0.0683; 0.3675 0.8542 0.8756; 0.3822 0.8549 0.6256; 0.3671 0.8547 0.3754; 0.3822 0.8554 0.1254; 0.4347 0.5888 0.8178; 0.3158 0.5892 0.5683; 0.4341 0.5890 0.3178; 0.3155 0.5880 0.0674; 0.3681 0.3556 0.8738; 0.3832 0.3546 0.6241; 0.3665 0.3553 0.3735; 0.3857 0.3557 0.1233; 0.4327 0.0900 0.8198; 0.3151 0.0891 0.5691; 0.4334 0.0893 0.3188; 0.3117 0.0898 0.0683; 0.1183 0.8926 0.8746; 0.1322 0.8958 0.6251; 0.1173 0.8956 0.3760; 0.1323 0.8937 0.1267; 0.1837 0.6596 0.8190; 0.0662 0.6615 0.5692; 0.1843 0.6608 0.3189; 0.0665 0.6578 0.0702; 0.1177 0.3933 0.8760; 0.1332 0.3951 0.6252; 0.1167 0.3972 0.3764; 0.1343 0.3863 0.1253; 0.1831 0.1602 0.8213; 0.0656 0.1622 0.5666; 0.1826 0.1620 0.3159", "F": "0.0641 0.1582 0.0679"}}, "notes_on_the_results": {"doubts": ["In r²SCAN and HSE06 the tetragonal cell has distorted with the cell's own period, and only 52% of the Hf and Zr that could have eight bonds keep them. That can halve its permittivity. The other methods are in a less distorted form.", "The tetragonal phase's ions don't respond linearly to fields of ±1 MV/cm in r²SCAN+rVV10, so its linear values may hold only for much smaller ones.", "The methods disagree widely on the tetragonal phase's mean static permittivity: from 27.2 to 108.1."]}, "run_times": ["one phase's search with PET-MAD, and its r²SCAN+rVV10 relaxations in our DFT code, 6 runs (96 atoms): 390 to 1,811 s each on 8 vCPUs (AMD EPYC).", "r²SCAN+rVV10 relaxations and responses to fields and strains, for 3 phases, in our DFT code (96 atoms): 3,352 s on 16 vCPUs (AMD EPYC).", "the phases relaxed again in r²SCAN, in our DFT code, with steps from PET-MAD (96 atoms): 204 s on 8 vCPUs (AMD EPYC).", "r²SCAN relaxations and responses to fields and strains, for 3 phases, in our DFT code (96 atoms): 2,282 s on 16 vCPUs (AMD EPYC).", "the phases relaxed again in PBEsol, in our DFT code, with steps from PET-MAD (96 atoms): 111 s on 8 vCPUs (AMD EPYC).", "PBEsol relaxations and responses to fields and strains, for 3 phases, in our DFT code (96 atoms): 1,830 s on 16 vCPUs (AMD EPYC).", "the phases relaxed again in LDA, in our DFT code, with steps from PET-MAD (96 atoms): 104 s on 8 vCPUs (AMD EPYC).", "LDA relaxations and responses to fields and strains, for 3 phases, in our DFT code (96 atoms): 1,129 s on 16 vCPUs (AMD EPYC).", "HSE06 relaxations and responses to fields and strains, for 3 phases, in our DFT code (96 atoms): 448 s on one H200."]}